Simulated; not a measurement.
{"formula": "SbOF3", "space_group": "P2_12_12_1", "property": "electric field gradients and quadrupole couplings", "method": {"name": "r²SCAN", "program": "dft", "known_error": "In our tests on 74 crystals, 83 quadrupole couplings of various elements lay typically 10% from the measured ones, and within 25% four times in five, though small ones can be far off."}, "notes": ["The gradients are for atoms at rest. Vzz is the tensor's principal value of largest size. A coupling is the size of eQVzz/h, for the isotope's tabulated quadrupole moment Q (Stone, IAEA, INDC(NDS)-0833, 2021). A site's number counts its element's sites in the structure's order.", "Spin–orbit coupling is left out, which can move the gradients at and beside Sb. In our tests it moved some heavy elements' by next to nothing, and Bi's in Bi₂Se₃ by over half.", "The remaining notes are on the crystal's structure and ground state.", "The gap of a halide in r²SCAN is typically 25 to 35% too narrow, by our tests."], "caution": "The crystal's structure or ground state is in some doubt; see the notes after the results.", "values": {"sites": {"Sb": {"Vzz_1e21_V_per_m2": -16.1, "asymmetry": 0.39, "Vzz_axis": "along its bonds to F and O", "isotope": "121Sb", "quadrupole_coupling_size_MHz": 211, "highest_NQR_line_MHz": 61.5}, "O": {"Vzz_1e21_V_per_m2": 15.1, "asymmetry": 0.48, "isotope": "17O", "quadrupole_coupling_size_MHz": 9.33, "highest_NQR_line_MHz": 2.69}, "F1": {"Vzz_1e21_V_per_m2": 18.8, "asymmetry": 0.2}, "F2": {"Vzz_1e21_V_per_m2": 18.8, "asymmetry": 0.04}, "F3": {"Vzz_1e21_V_per_m2": 17.0, "asymmetry": 0.09}}}, "structure": {"cell": {"a": 5.196, "b": 5.505, "c": 9.223}, "sites": [["Sb", "4a", 0.148, 0.1438, 0.1136], ["O", "4a", 0.1846, 0.658, 0.4714], ["F", "4a", 0.0412, 0.4528, 0.226], ["F", "4a", 0.0892, 0.8563, 0.7505], ["F", "4a", 0.2582, 0.1584, 0.5409]], "relaxed_in": "r²SCAN", "starting_structure": "a guess, made by putting other elements into another crystal's structure, and relaxing or resizing it with learned potentials"}, "ground_state": {"method": "r²SCAN", "program": "dft", "energy_above_hull_meV_per_atom": 4, "magnetic_order": "none"}, "notes_on_the_results": {"notes": ["By Löwdin's projections, Sb's p orbital along the axis of Vzz holds 0.52 electrons, and the two across it 0.51 each on average. These counts move charge from anions to cations, so they compare only between sites with like neighbours, and to about 0.03 electron. In our tests an imbalance of under 0.2 electron followed the gradient poorly.", "The remaining notes are on the crystal's structure and ground state.", "Only estimates put some other structures of this formula higher, so one may still be lower. They rest on stored DFT results in the DFT code's r²SCAN+D4, shifted by a fit to the scale of the DFT code's r²SCAN. Only the shift depends on structures that a learned potential relaxed."]}, "run_times": {"this_property": ["r²SCAN single point with electric field gradients (20 atoms, 150 k-points): 29 s on 4 vCPUs (AMD EPYC).", "r²SCAN single point (20 atoms, 150 k-points): 41 s on 4 vCPUs (AMD EPYC).", "Together these used 4.7 vCPU-minutes."]}}